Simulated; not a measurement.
{"formula": "KLiSO4", "space_group": "Pna2_1", "property": "Bader charges", "method": {"name": "r²SCAN, with Bader's analysis of the density", "program": "our DFT code", "known_error": "In our tests on over 100 crystals, our DFT code's and VASP's mean charges of an element differed by 0.01 e in the median, and by about 0.3 e at most, in perchlorates, where our DFT code's match a calculation with all the electrons."}, "notes": ["A Bader charge is not an oxidation state: in a salt it's usually smaller, and in an alloy it also counts how the atoms share the space.", "Our own script averages the atoms' charges, and gives any maximum of the density on a bond between two like atoms of a non-metal or metalloid to those atoms.", "The remaining notes are on the crystal's structure and ground state.", "The gap in r²SCAN is typically 20 to 30% too narrow, by our tests."], "caution": "The crystal's structure or ground state is in some doubt; see the notes after the results.", "values": {"mean_charges_e": {"K": 0.9, "Li": 0.91, "S": 4.09, "O": -1.47}, "mean_basin_volumes_Å3": {"K": 19.9, "Li": 3.0, "S": 3.5, "O": 17.1}}, "structure": {"cell": {"a": 8.421, "b": 8.914, "c": 5.204}, "sites": [["K", "4a", 0.0029, 0.2415, 0], ["Li", "4a", 0.1928, 0.5853, -0.0052], ["S", "4a", 0.2076, 0.4206, 0.4951], ["O", "4a", 0.0327, 0.4176, 0.5082], ["O", "4a", 0.2361, 0.7818, 0.8683], ["O", "4a", 0.2603, 0.5524, 0.3432], ["O", "4a", 0.2729, 0.4315, 0.7592]], "relaxed_in": "r²SCAN", "starting_structure": "a calculated one from the Materials Project"}, "ground_state": {"method": "r²SCAN", "program": "our DFT code", "energy_above_hull_meV_per_atom": 0, "magnetic_order": "none"}, "notes_on_the_results": {"notes": ["The basins leave out 3% of the cell, where the density is under 0.001 electrons per bohr³.", "The remaining notes are on the crystal's structure and ground state.", "The crystal's relaxation moved far from the starting structure."]}, "run_times": {"this_property": ["Our DFT code, r²SCAN single point with Bader charges (28 atoms, 90 k-points): 20 s on 16 vCPUs (AMD EPYC)."]}}